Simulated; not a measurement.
{"formula": "Au2ZnGa8", "space_group": "C2/m", "property": "relaxed structure and formation energy", "method": {"name": "r²SCAN", "program": "dft", "known_error": "On alloys and other crystals with few anions or none in our tests, it missed measured formation enthalpies by 0.05 eV per atom and volumes by 1.5% on average. Its competing phases and elements may have used any of our builds. Put on one zero, their energies agreed within 0.13 meV per atom in nine of ten, but about one magnetic run in fifty ended in another state."}, "notes": ["A learned potential took the relaxation's first steps, and DFT finished it. No distortion of lower symmetry was looked for, except any that an order of spins or orbitals brings, so the crystal may be unstable against one.", "The values with spin–orbit coupling rest on a further run, with no atom moved. All the others leave it out.", "The hull is built from a list of measured and predicted phases of these elements, in the same method. Most of those were relaxed by a learned potential and then loosely by DFT, which in a few left the potential's cell as it was.", "In our tests the cohesive energies of 22 transition metals missed by 0.4 eV per atom on average, and a compound carries its elements' errors in proportion.", "The states at the Fermi level are averaged over about 0.1 eV.", "A label such as Ga1 counts that element's sites, in the structure's order.", "The formation energy is relative to fcc Au, hcp Zn and α-Ga.", "Our list of phases has no other structure of this formula, so none was compared."], "structure": {"cell": {"a": 10.988, "b": 8.3, "c": 4.604, "beta": 100.45}, "sites": [["Au", "4i", 0.1335, 0, 0.5817], ["Zn", "2a", 0, 0, 0], ["Ga", "4i", 0.2496, 0, 0.1406], ["Ga", "4i", 0.3766, 0, 0.6961], ["Ga", "8j", 0.0678, 0.2887, 0.78]], "relaxed_in": "r²SCAN", "before_relaxation": {"source": "a calculated one from the Alexandria database", "space_group": "C2/m", "cell": {"a": 11.063, "b": 8.306, "c": 4.777, "beta": 100.89}, "sites": [["Au", "4i", 0.1338, 0, 0.5654], ["Zn", "2a", 0, 0, 0], ["Ga", "4i", 0.2476, 0, 0.126], ["Ga", "4i", 0.3778, 0, 0.6888], ["Ga", "8j", 0.0681, 0.2868, 0.7798]]}}, "values": {"formation_energy_eV_per_atom": -0.002, "energy_above_hull_meV_per_atom": 122, "cohesive_energy_eV_per_atom": 2.82, "band_gap_eV": 0.0, "states_at_fermi_level_per_eV_per_atom": 0.29, "unenhanced_sommerfeld_coefficient_mJ_per_K2_per_mol_of_atoms": 0.69, "density_g_per_cm3": 8.18, "volume_Å3_per_atom": 18.77, "magnetic_order": "none", "formation_energy_with_spin_orbit_eV_per_atom": -0.008, "band_gap_with_spin_orbit_eV": 0.0, "states_at_fermi_level_with_spin_orbit_per_eV_per_atom": 0.3, "dimensions_of_bonding": 3, "is_polar": false, "nearest_neighbours_Å": {"Au–Ga": 2.59, "Au–Zn": 2.62, "Ga–Ga": 2.64}, "neighbours": {"Au": "5 Ga at 2.59 to 2.71 Å, 2 Zn at 2.62 and 2.81 Å and 1 Au at 2.89 Å", "Zn": "4 Au (2 at 2.62 and 2 at 2.81 Å) and 6 Ga (2 at 2.70 and 4 at 2.76 Å)", "Ga1": "2 Au at 2.59 and 2.66 Å, 4 Ga (2 at 2.64 and 2 at 2.68 Å) and 1 Zn at 2.70 Å", "Ga2": "1 Au at 2.63 Å and 8 Ga at 2.68 to 2.96 Å", "Ga3": "6 Ga at 2.64 to 2.96 Å, 1 Au at 2.71 Å and 1 Zn at 2.76 Å"}, "lowest_mixture_of_other_formulas": [{"formula": "AuGa2", "space_group": "Fm-3m", "share_of_atoms": 0.455, "formation_energy_eV_per_atom": -0.225, "structure_is_from": "the Materials Project"}, {"formula": "Ga", "share_of_atoms": 0.424}, {"formula": "AuZn3", "space_group": "Pm-3n", "share_of_atoms": 0.121, "formation_energy_eV_per_atom": -0.18, "structure_is_from": "the Materials Project"}], "energy_above_that_mixture_meV_per_atom": 122}, "notes_on_the_results": {"notes": ["No moments survive from a start with parallel spins."]}, "run_times": {"relaxation_and_ground_state": ["The learned potential PET-MAD, first guess at the structure, which DFT may not use (11 atoms): 17 s on 4 vCPUs (AMD EPYC).", "r²SCAN single point, 2 runs (11 atoms): 14 s (175 k-points, light settings) and 19 s (54 k-points, spin-polarised) on 4 vCPUs (Intel Xeon).", "r²SCAN single point, 2 runs (11 atoms): 10 s (175 k-points, spin-polarised, light settings) and 14 s (441 k-points) on 16 vCPUs (Intel Xeon).", "r²SCAN relaxation, 2 runs (11 atoms): 19 s (192 k-points, 7 steps) and 38 s (441 k-points, 6 steps) on 16 vCPUs (Intel Xeon).", "r²SCAN single point with band energies (11 atoms, 252 k-points, bands at 300 k-points): 22 s on 16 vCPUs (Intel Xeon).", "r²SCAN single point with density of states (11 atoms, 135 k-points, 1,080-point k-mesh for the density of states): 21 s on 16 vCPUs (Intel Xeon).", "r²SCAN+SOC single point with density of states (11 atoms, 135 k-points, 1,080-point k-mesh for the density of states): 1.9 min on 16 vCPUs (Intel Xeon).", "Together these used 67 vCPU-minutes."]}}